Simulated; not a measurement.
{"formula": "RbNaPtH6", "space_group": "P312", "property": "spin–orbit splittings at the band edges", "method": {"name": "r²SCAN with spin–orbit coupling", "program": "dft", "known_error": "In our tests on 11 semiconductors with no atom heavier than tellurium, r²SCAN's split-off energies were typically 5% under the measured ones (in Carrier and Wei, arXiv:cond-mat/0403409), while its gaps are usually too narrow, and its spin splittings have had only one test against measurement (Sakano et al., arXiv:1205.3005)."}, "notes": ["The bands, and so the gap, were made self-consistent with spin–orbit coupling, with no atom moved.", "Coordinates of k are in the reciprocal axes of the conventional cell.", "The remaining notes are on the crystal's structure and ground state.", "The gap in r²SCAN is typically 20 to 30% too narrow, by our tests.", "With spin–orbit coupling a gap in r²SCAN is usually too narrow, so it needn't be nearer the real one than the gap without."], "structure": {"cell": {"a": 5.372, "c": 5.612}, "sites": [["Rb", "1a", 0, 0, 0], ["Na", "1d", "1/3", "2/3", 0.5], ["Pt", "1f", "2/3", "1/3", 0.5], ["H", "6l", 0.4226, 0.0898, 0.6737]], "relaxed_in": "r²SCAN", "starting_structure": "a calculated one from the Alexandria database"}, "values": {"r²SCAN_gap_without_the_coupling_eV": 4.4, "r²SCAN_gap_with_the_coupling_eV": 4.2, "valence_top_at": "near k = (0, 0, 0.33)", "conduction_bottom_at": "L", "valence_spin_splitting_meV": 140, "valence_spin_splitting_coefficient_α_eV_Å": 0.47, "conduction_spin_splitting_meV": 0, "conduction_spin_splitting_coefficient_α_eV_Å": 0.06}, "ground_state": {"method": "r²SCAN", "program": "dft", "energy_above_hull_meV_per_atom": 69, "magnetic_order": "none"}, "notes_on_the_results": {"notes": ["Without the coupling, neither edge is a threefold level that lies clear of the other bands, so no split-off energy is given.", "Spins at the valence edge: the band's two branches lie 144 meV apart. The edge lies 0.187 Å⁻¹ from A, where time reversal makes them meet, and 45 meV higher than the band there. Near A they part by 2αk, with a linear coefficient α of 0.47 eV Å along [0 0 1] and next to nothing across it. The spins keep mostly to one axis, along [0 0 1]. Their component along it makes up 100% of their squared length, with each direction of k weighted by its splitting squared. Rashba's pattern makes up 0% of the spins' squared length, with the same weights.", "Spins at the conduction edge: the band's two branches lie within 1 meV of each other. Near L they part by 2αk, with a linear coefficient α of 0.06 eV Å across [0 3 2] and next to nothing along it. The spins turn the opposite way to k as k goes round the point, in Dresselhaus's pattern. Their component along any one axis makes up at most 51% of their squared length, with each direction of k weighted by its splitting squared. The points that are equivalent to it, or nearly, have other axes, and over them all the share is 45%. Rashba's pattern makes up 7% of the spins' squared length, with the same weights."]}, "run_times": {"this_property": ["r²SCAN+SOC single point with band energies (9 atoms, 81 k-points, with a search for the band edges over many further k-points): 9 s on 16 vCPUs (Intel Xeon)."]}}